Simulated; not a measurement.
{"formula": "La4Cu4O4Se3S", "space_group": "P4mm", "property": "large polarons", "method": {"name": "r²SCAN, by Fröhlich's model and Feynman's solution of it, from the band masses, the Born charges and the vibrations at Γ", "program": "dft", "known_error": "In our tests on six simple semiconductors and halides, the electrons' coupling lay within 20% of the value that follows from measurements in five (listed by Devreese, arXiv:cond-mat/0004497) and was half of it in CuCl (whose measured phonon we took from memory), and holes, edges of d or f bands and compounds of Pb, Bi or Po weren't tested."}, "notes": ["Spin–orbit coupling is left out. Where an edge is made of the levels of Se, other than s levels, it can change that carrier's mass severalfold, and the other values change with the mass.", "Masses are in electron masses, at the polar phonons' energy from each band edge, and α is the Fröhlich coupling. The model leaves out short-range forces, which can trap a carrier whatever its α.", "The remaining notes are on the crystal's structure and ground state.", "r²SCAN puts Cu's and Ag's filled d levels too high, so such a compound's gap is typically 0.6 to 1.1 eV too narrow, and can close."], "values": {"electron_frohlich_coupling": 1.53, "electron_polaron_binding_meV": 58, "electron_polaron_mass_m_e": 0.83, "hole_frohlich_coupling": 1.89, "hole_polaron_binding_meV": 72, "hole_polaron_mass_m_e": 1.3, "mean_longitudinal_polar_phonon_meV": 37}, "structure": {"cell": {"a": 5.717, "c": 8.737}, "sites": [["La", "1a", 0, 0, 0.0003], ["La", "1b", 0.5, 0.5, 0.0017], ["La", "2c", 0.5, 0, 0.2855], ["Cu", "4d", 0.2642, 0.2642, 0.634], ["O", "4d", 0.2501, 0.2501, 0.1433], ["Se", "1a", 0, 0, 0.4802], ["Se", "2c", 0.5, 0, 0.806], ["S", "1b", 0.5, 0.5, 0.4736]], "relaxed_in": "r²SCAN", "starting_structure": "a calculated one from the Materials Project"}, "ground_state": {"method": "r²SCAN", "program": "dft", "energy_above_hull_meV_per_atom": 0, "magnetic_order": "none"}, "notes_on_the_results": {"notes": ["ε∞ is 7.01 and ε₀ is 20.1, and 1/ε∞ − 1/ε₀, as a mean over directions, is 0.0929. The longitudinal polar modes that screen most lie between 17 and 65 meV. One mean stands for them only roughly.", "Electrons: the conductivity mass is 0.59, and α uses ⟨√m⟩² = 0.68. Summed over the polar modes, α is 1.53, and with a mean phonon of 37 meV the length √(ħ/2mω) is 12.3 Å. The polaron is bound by 58.2 meV, and its mass is 0.83. With the band's anisotropy, the coupling is taken to add to the polaron's mass as α = 1.78 would in a round band. By direction and band, the masses run from about 0.42 to 2.4 or more, so one mass stands for them only roughly.", "Holes: the conductivity mass is 0.84, and α uses ⟨√m⟩² = 1.0, over 2 bands. Summed over the polar modes, α is 1.89, and with a mean phonon of 37 meV the length √(ħ/2mω) is 10.0 Å. The polaron is bound by 71.9 meV, and its mass is 1.3. With the band's anisotropy, the coupling is taken to add to the polaron's mass as α = 2.23 would in a round band. The bands' mixing, which is left out, would make the polaron heavier. By direction and band, the masses run from about 0.32 to 2.7 or more, so one mass stands for them only roughly."]}, "run_times": {"this_property": ["r²SCAN DFPT Γ-point phonons, permittivity and Born charges with their ground state (16 atoms, 75 k-points, further k-points of its own for the field's response): 89 s on 16 vCPUs (Intel Xeon).", "r²SCAN single point with band energies (16 atoms, 36 k-points, bands at 49 k-points): 13 s on 16 vCPUs (Intel Xeon).", "Together these used 27 vCPU-minutes."]}}